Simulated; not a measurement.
{"formula": "MnCu8", "space_group": "I4/mmm", "property": "orbital make-up of the electronic states", "method": {"name": "r²SCAN, with Löwdin's projections of the states", "program": "our DFT code", "known_error": "In our tests on 61 crystals, our DFT code and VASP agreed within 0.05 eV on a centre and 1 point on a share nine times in ten, but another choice of orbitals often changes a share by 10 to 60% of itself, and typically moves a centre by 0.1 eV, or by 0.3 for an early metal's d and 0.7 for a metal's p."}, "notes": ["Our DFT code projects the states on free atoms' orbitals, made orthogonal by Löwdin's method, and our own script averages over energy, so counts and shares are approximate.", "A shell's centre is the mean energy of the middle 80% of its filled states, over all its element's atoms, and its marks are the means around their 10% and 90% points. Its count includes its share of the bonds, so a formally empty shell has one too.", "Energies are from the Fermi level, and states are counted down to −12 eV. A shell may have gaps between its marks, so its centre is a mean and needn't be a level. Weight in a distant band can pull a mark far out, and the centre too.", "Densities of states are of both spins, and are converged to about 5%, except beside narrow peaks and in dips. Those at the Fermi level are averaged over about 0.1 eV, so beside a steep edge they take in its tail.", "The remaining notes are on the crystal's structure and ground state.", "r²SCAN can give a metal moments that are too large, or that the real one lacks, and can choose the wrong order."], "caution": "Some of these results are doubtful; see the notes after them.", "structure": {"cell": {"a": 7.67, "c": 3.621}, "sites": [["Mn", "2a", 0, 0, 0], ["Cu", "8h", 0.3306, 0.3306, 0], ["Cu", "8i", 0.3358, 0, 0]], "relaxed_in": "r²SCAN", "starting_structure": "a calculated one from the Alexandria database"}, "values": {"filled_shells": {"Mn 3d": {"electrons_per_atom": 5.6, "centre_eV": -3.36, "lower_mark_eV": -5.1, "upper_mark_eV": -1.5}, "Cu 3d": {"electrons_per_atom": 9.8, "centre_eV": -3.11, "lower_mark_eV": -4.6, "upper_mark_eV": -1.9}}, "states_at_the_fermi_level_per_eV_per_atom": 0.36, "mean_states_per_eV_per_atom_in_ranges_from_the_fermi_level": {"−1.5 to 0 eV": 0.36, "−0.3 to 0 eV": 0.36, "0 to 0.3 eV": 0.33, "0 to 1.5 eV": 0.37}, "shares_at_the_fermi_level_percent": {"Cu 3d": 28, "Mn 3d": 14, "the rest": 59}, "states_at_the_fermi_level_per_eV_per_atom_of_its_element": {"Mn 3d": 0.45, "Cu 3d": 0.11}}, "ground_state": {"method": "r²SCAN", "program": "our DFT code", "energy_above_hull_meV_per_atom": 20, "magnetic_order": "antiferromagnetic"}, "notes_on_the_results": {"notes": ["Within 1.5 eV of the Fermi level the density of states, per eV and atom and averaged over about 0.1 eV, is highest (0.52) at the upper end of that range. Within 1.5 eV of the Fermi level it is lowest (0.25) at −0.60 eV.", "The rest of the states lies in shells that aren't named, such as most elements' outer s, or in no orbital, as between the atoms. At the Fermi level it is so large that the named shells are a poor description. Most metals' empty p shells aren't projected on, so their neighbours' counts and shares take in part of that weight."]}, "run_times": {"this_property": ["Our DFT code, r²SCAN single point with density of states (18 atoms, 250 k-points, 1,458-point k-mesh for the density of states, spin-polarised): 91 s on 16 vCPUs (AMD EPYC)."]}}